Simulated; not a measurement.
{"formula": "C6H4Br5Mo2S4", "space_group": "R-3", "property": "orbital make-up of the electronic states", "method": {"name": "r²SCAN+rVV10, with Löwdin's projections of the states", "program": "our DFT code", "known_error": "In our tests on 61 crystals, our DFT code and VASP agreed within 0.05 eV on a centre and 1 point on a share nine times in ten, but another choice of orbitals often changes a share by 10 to 60% of itself, and typically moves a centre by 0.1 eV, or by 0.3 for an early metal's d and 0.7 for a metal's p."}, "notes": ["Our DFT code projects the states on free atoms' orbitals, made orthogonal by Löwdin's method, and our own script averages over energy, so counts and shares are approximate.", "A shell's centre is the mean energy of the middle 80% of its filled states, over all its element's atoms, and its marks are the means around their 10% and 90% points. Its count includes its share of the bonds, so a formally empty shell has one too.", "Energies are from the valence-band top, and states are counted down to −12 eV, or −17 for Mo 4d, C 2p, S 3p and Br 4p. A shell may have gaps between its marks, so its centre is a mean and needn't be a level. Weight in a distant band can pull a mark far out, and the centre too.", "The shares of the highest filled and the lowest empty state are means over any states that are degenerate with them. Those within 0.3 eV can differ, since a flatter band nearby can outweigh that state.", "The rest of the states lies in shells that aren't named, such as most elements' outer s, or in no orbital, as between the atoms. Most metals' empty p shells aren't projected on, so their neighbours' counts and shares take in part of that weight.", "These states are calculated without spin–orbit coupling, which would split Br 4p.", "The remaining notes are on the crystal's structure and ground state.", "r²SCAN+rVV10 can choose the wrong magnetic order, or give one to a crystal that really has none."], "caution": "The crystal's structure or ground state is in some doubt; see the notes after the results.", "values": {"filled_shells": {"Mo 4d": {"electrons_per_atom": 5.1, "centre_eV": -2.86, "lower_mark_eV": -6.2, "upper_mark_eV": -0.9}, "C 2p": {"electrons_per_atom": 3.1, "centre_eV": null, "lower_mark_eV": null, "upper_mark_eV": -2.6}, "H 1s": {"electrons_per_atom": 0.6, "centre_eV": -7.76, "lower_mark_eV": -10.8, "upper_mark_eV": -5.3}, "S 3p": {"electrons_per_atom": 3.8, "centre_eV": null, "lower_mark_eV": null, "upper_mark_eV": -2.2}, "Br 4p": {"electrons_per_atom": 5.3, "centre_eV": -3.39, "lower_mark_eV": -5.8, "upper_mark_eV": -1.4}}, "shares_within_0.3_eV_of_the_valence_band_top_percent": {"S 3p": 59, "C 2p": 35, "Br 4p": 2, "Mo 4d": 1, "the rest": 3}, "shares_within_0.3_eV_of_the_conduction_band_bottom_percent": {"S 3p": 58, "C 2p": 36, "Br 4p": 1, "Mo 4d": 1, "the rest": 3}, "shares_of_the_highest_filled_state_percent": {"S 3p": 59, "C 2p": 36, "Br 4p": 2, "Mo 4d": 1, "the rest": 2}, "shares_of_the_lowest_empty_state_percent": {"S 3p": 58, "C 2p": 36, "Br 4p": 1, "Mo 4d": 1, "the rest": 3}}, "structure": {"cell": {"a": 16.845, "c": 14.722}, "sites": [["Mo", "18f", 0.0012, 0.0903, 0.4272], ["C", "18f", 0.0329, 0.4867, 0.5011], ["C", "18f", 0.0326, 0.8434, 0.1374], ["C", "18f", 0.0512, 0.7913, 0.1927], ["H", "18f", 0.0262, 0.5489, 0.8873], ["H", "18f", 0.0818, 0.9111, 0.1132], ["S", "18f", 0.0198, 0.3925, 0.4424], ["S", "18f", 0.0797, 0.2002, 0.8956], ["Br", "3a", 0, 0, 0], ["Br", "6c", 0, 0, 0.2817], ["Br", "18f", 0.0019, 0.1808, 0.572], ["Br", "18f", 0.0042, 0.2173, 0.324]], "relaxed_in": "r²SCAN+rVV10", "starting_structure": "a measured one from the Crystallography Open Database"}, "ground_state": {"method": "r²SCAN+rVV10", "program": "our DFT code", "energy_above_hull_meV_per_atom": 237, "magnetic_order": "antiferromagnetic"}, "notes_on_the_results": {"notes": ["Part of C 2p lies far down, among the s bands, which pull its lower mark down to −13.7 eV, and can pull its centre too, which comes out at −7.01 eV, so neither is given as a value.", "Part of S 3p lies far down, among the s bands, which pull its lower mark down to −10.1 eV, and can pull its centre too, which comes out at −5.23 eV, so neither is given as a value.", "The remaining notes are on the crystal's structure and ground state.", "Each spin is spread over several atoms or lies between them. The spin density's absolute value adds up to 1.12 μB per formula unit, and the moments within atomic spheres, without their signs, to 0.34. The state that counts as parallel spins has a net moment of 1.00 μB per formula unit.", "In r²SCAN+rVV10, a gap as narrow as this crystal's is often half the real one, or less."]}, "run_times": {"this_property": ["Our DFT code, r²SCAN+rVV10 single point with density of states (126 atoms, 3×3×3 k-mesh, 108-point k-mesh for the density of states, spin-polarised): 1.9 h on 32 vCPUs (Intel Xeon)."]}}